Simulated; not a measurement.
{"formula": "Cu3V2O8", "space_group": "P2_1/c", "property": "Bader charges", "method": {"name": "r²SCAN, with Bader's analysis of the density", "program": "our DFT code", "known_error": "In our tests on over 100 crystals, our DFT code's and VASP's mean charges of an element differed by 0.01 e in the median, and by about 0.3 e at most, in perchlorates, where our DFT code's match a calculation with all the electrons."}, "notes": ["Sites are numbered by element in the order of the structure's list, and are given only where an element's atoms differ by 0.05 e or more.", "A Bader charge is not an oxidation state: in a salt it's usually smaller, and in an alloy it also counts how the atoms share the space.", "Our own script averages the atoms' charges, and gives any maximum of the density on a bond between two like atoms of a non-metal or metalloid to those atoms.", "The remaining notes are on the crystal's structure and ground state.", "r²SCAN can choose the wrong magnetic order, or give one to a crystal that really has none."], "caution": "The crystal's structure or ground state is in some doubt; see the notes after the results.", "values": {"mean_charges_e": {"Cu": 1.28, "V": 2.26, "O": -1.04}, "charges_of_unlike_sites_e": {"O1": -1.1, "O2": -1.06, "O3": -0.99, "O4": -1.03}, "mean_basin_volumes_Å3": {"Cu": 9.5, "V": 7.5, "O": 13.2}}, "structure": {"cell": {"a": 6.225, "b": 7.925, "c": 6.446, "beta": 110.2}, "sites": [["Cu", "2a", 0, 0, 0], ["Cu", "4e", 0.263, 0.2434, 0.3946], ["V", "4e", 0.2543, 0.6168, 0.1466], ["O", "4e", 0.0242, 0.7374, 0.5475], ["O", "4e", 0.2313, 0.0104, 0.8595], ["O", "4e", 0.2481, 0.0046, 0.4323], ["O", "4e", 0.4939, 0.224, 0.2636]], "relaxed_in": "r²SCAN", "starting_structure": "a measured one from the Crystallography Open Database"}, "ground_state": {"method": "r²SCAN", "program": "our DFT code", "energy_above_hull_meV_per_atom": 1, "magnetic_order": "antiferromagnetic"}, "notes_on_the_results": {"notes": ["The remaining notes are on the crystal's structure and ground state.", "Without a U, the gap in r²SCAN of a compound with moments on an open d shell can be several times too narrow."]}, "run_times": {"this_property": ["Our DFT code, r²SCAN single point with Bader charges (26 atoms, 144 k-points, spin-polarised): 65 s on 16 vCPUs (AMD EPYC)."]}}